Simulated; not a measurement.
{"formula": "LiCuSbO4", "space_group": "Imma", "property": "Bader charges", "method": {"name": "r²SCAN+U (U = 3 eV on Cu), with Bader's analysis of the density", "program": "our DFT code", "known_error": "In our tests on over 100 crystals, our DFT code's and VASP's mean charges of an element differed by 0.01 e in the median, and by about 0.3 e at most, in perchlorates, where our DFT code's match a calculation with all the electrons."}, "notes": ["Sites are numbered by element in the order of the structure's list, and are given only where an element's atoms differ by 0.05 e or more.", "A Bader charge is not an oxidation state: in a salt it's usually smaller, and in an alloy it also counts how the atoms share the space.", "Our own script averages the atoms' charges, and gives any maximum of the density on a bond between two like atoms of a non-metal or metalloid to those atoms.", "The values leave out spin–orbit coupling.", "The remaining notes are on the crystal's structure and ground state.", "In our tests on ten oxides and oxychlorides of divalent Cu, the gap in r²SCAN with a U missed measured ones by 0.4 eV on average, and was from 1.0 too narrow to 0.4 too wide.", "r²SCAN+U can choose the wrong magnetic order, or give one to a crystal that really has none."], "caution": "The crystal's structure or ground state is in some doubt; see the notes after the results.", "structure": {"cell": {"a": 5.74, "b": 6.044, "c": 9.181}, "sites": [["Li", "4e", 0, 0.25, 0.6555], ["Cu", "4c", 0.25, 0.25, 0.25], ["Sb", "4a", 0, 0, 0], ["O", "8h", 0, 0.0284, 0.2149], ["O", "8i", 0.2315, 0.25, 0.987]], "relaxed_in": "r²SCAN+U (U = 3 eV on Cu)", "starting_structure": "a calculated one from the Materials Project"}, "values": {"mean_charges_e": {"Li": 0.91, "Cu": 1.2, "Sb": 3.0, "O": -1.28}, "charges_of_unlike_sites_e": {"O1": -1.25, "O2": -1.31}, "mean_basin_volumes_Å3": {"Li": 3.4, "Cu": 9.6, "Sb": 9.1, "O": 14.4}}, "ground_state": {"method": "r²SCAN+U", "program": "our DFT code", "energy_above_hull_meV_per_atom": 26, "magnetic_order": "ferromagnetic", "kind_of_order_is_decided_in_this_method": false}, "notes_on_the_results": {"notes": ["The remaining notes are on the crystal's structure and ground state.", "Another structure of this formula, one from the Materials Project in space group Cmc2_1, lies 18 meV per atom below the crystal.", "The magnetic order is undecided, since the lowest states are too close to rank with confidence."]}, "run_times": {"this_property": ["Our DFT code, r²SCAN+U single point with Bader charges (14 atoms, 256 k-points, spin-polarised): 15 s on 16 vCPUs (Intel Xeon)."]}}